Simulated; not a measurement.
{"formula": "K2NpTe3", "space_group": "C2/m", "property": "Bader charges", "method": {"name": "r²SCAN+rVV10, with Bader's analysis of the density", "program": "our DFT code", "known_error": "In our tests on over 100 crystals, our DFT code's and VASP's mean charges of an element differed by 0.01 e in the median, and by about 0.3 e at most, in perchlorates, where our DFT code's match a calculation with all the electrons."}, "notes": ["A Bader charge is not an oxidation state: in a salt it's usually smaller, and in an alloy it also counts how the atoms share the space.", "Our own script averages the atoms' charges, and gives any maximum of the density on a bond between two like atoms of a non-metal or metalloid to those atoms.", "The values leave out spin–orbit coupling.", "The remaining notes are on the crystal's structure and ground state.", "A partly filled 5f shell has several states in r²SCAN, and a calculation can end in one that is up to 0.1 eV per atom above the lowest, with another gap and another ranking of the magnetic orders.", "The ground state's moments on neptunium are the spins alone, without the orbital moments that spin–orbit coupling brings. The real moments on neptunium, and their order, may be quite different, or they may vanish.", "With moments on an open 5f shell, the gap in r²SCAN+rVV10 was typically one to two thirds of HSE06's in our tests, both without spin–orbit coupling, which may narrow them.", "With spin–orbit coupling a gap in r²SCAN+rVV10 is usually too narrow, so it needn't be nearer the real one than the gap without.", "r²SCAN+rVV10 can choose the wrong magnetic order, or give one to a crystal that really has none."], "structure": {"cell": {"a": 8.027, "b": 13.904, "c": 8.461, "beta": 108.58}, "sites": [["K", "2a", 0, 0, 0], ["K", "2d", 0, 0.5, 0.5], ["K", "4g", 0, 0.3464, 0], ["Np", "4h", 0, 0.168, 0.5], ["Te", "4i", 0.2055, 0, 0.7115], ["Te", "8j", 0.2428, 0.1837, 0.2833]], "relaxed_in": "r²SCAN+rVV10", "starting_structure": "a calculated one from the Alexandria database"}, "values": {"mean_charges_e": {"K": 0.79, "Np": 1.74, "Te": -1.11}, "mean_basin_volumes_Å3": {"K": 22.5, "Np": 22.8, "Te": 52.0}}, "ground_state": {"method": "r²SCAN+rVV10", "program": "our DFT code", "energy_above_hull_meV_per_atom": 0, "magnetic_order": "antiferromagnetic"}, "run_times": {"this_property": ["Our DFT code, r²SCAN+rVV10 single point with Bader charges (12 atoms, 100 k-points, spin-polarised): 8.2 min on 16 vCPUs (Intel Xeon)."]}}